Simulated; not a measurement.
{"formula": "K2LiCeCl6", "space_group": "P2_1/c", "property": "refractive index and optical absorption", "method": {"name": "r²SCAN+U by independent particles, moved to HSE06's gap, without excitons, local fields, phonons or spin–orbit coupling", "program": "dft", "known_error": "We have no test on magnets, and in our tests on 54 other crystals with direct gaps over 1.2 eV, it missed the refractive index measured below the gap by 3% on average."}, "notes": ["Spin–orbit coupling, which is left out, splits a partly filled f shell, and may change the gap and this spectrum markedly.", "The onsets share the error of HSE06's gap. We have no test on such magnets, and in our tests on 44 magnetic insulators of 3d metals HSE06 missed the measured gap by 0.7 eV on average.", "Coordinates of k are in the reciprocal axes of the conventional cell.", "The remaining notes are on the crystal's structure and ground state.", "In our tests on UO₂, CeO₂ and CeF₃, the gap in r²SCAN+U was about 1 to 3 eV too narrow (against the measured gaps in Chen and Kaltsoyannis, J. Phys. Chem. C 126, 11426, 2022; Lukens et al., Chemical Science, 2023; and Itoh et al., Journal of Luminescence, 2009).", "r²SCAN+U can choose the wrong magnetic order, or give one to a crystal that really has none."], "caution": "Some of these results are doubtful; see the notes after them.", "values": {"refractive_index_at_long_wavelengths": 1.59, "electronic_permittivity": 2.54, "refractive_index_at_589_nm": 1.61, "birefringence_at_long_wavelengths": 0.004, "birefringence_at_589_nm": 0.004, "abbe_number": 61, "onset_of_direct_absorption_at_1_per_μm_eV": 6.28, "onset_above_band_gap_eV": 1.43, "onset_of_direct_absorption_at_10_per_μm_eV": 7.83, "direct_absorption_at_589_nm_per_μm": 0, "efficiency_of_an_ideal_solar_cell_0.5_μm_thick_by_direct_absorption_percent": 0.0}, "structure": {"cell": {"a": 7.192, "b": 7.53, "c": 12.47, "beta": 124.57}, "sites": [["K", "4e", 0.227, 0.0692, 0.7483], ["Li", "2a", 0, 0, 0], ["Ce", "2d", 0.5, 0, 0.5], ["Cl", "4e", 0.1412, 0.2056, 0.4502], ["Cl", "4e", 0.249, 0.6961, 0.4524], ["Cl", "4e", 0.3348, 0.0248, 0.24]], "relaxed_in": "r²SCAN+U (U = 1 eV on Ce)", "starting_structure": "a calculated one from the Alexandria database"}, "ground_state": {"method": "r²SCAN+U", "program": "dft", "energy_above_hull_meV_per_atom": 39, "magnetic_order": "ferromagnetic", "kind_of_order_is_decided_in_this_method": false}, "notes_on_the_results": {"notes": ["Every transition is moved up by 2.68 eV, which makes the least direct gap 4.85 eV, as in HSE06. That is also its band gap.", "The transition across r²SCAN+U's least direct gap, at the zone-boundary point k = (0, 0.5, 0.5), is forbidden or nearly so: its Kane energy 2|p|²/m is under 0.01 eV. No transition at that point up to 3.0 eV higher has a mean Kane energy of 1 eV.", "Direct absorption that is under 1 per μm, but can still matter in a thick piece, begins at the least direct gap of 4.85 eV.", "The polarisations' onsets lie close together: their spread, from where one reaches 1 per μm to where all do, is 0.03 eV.", "Up to 12 eV, the mean ε₂, smoothed by 0.1 eV, has 5 peaks, of which the lowest in energy and the most prominent are 0.25 at 6.4 eV, 0.82 at 8.1 eV, 3.8 at 9.1 eV and 4.3 at 11.8 eV.", "The shift exceeds the gap that it corrects, so the strength of the absorption near the edge is uncertain. Where that absorption is strong, the index is uncertain too, even at long wavelengths. In a magnet one shift for all transitions is crude, and those within an ion's own shell, which colour many such crystals, are missing. r²SCAN+U misplaces the f levels of Ce, so the transitions from or to them are unreliable.", "The remaining notes are on the crystal's structure and ground state.", "The magnetic order is undecided, since the lowest states are too close to rank with confidence. The spins lie 7.2 Å or more apart and hardly couple, so they would be paramagnetic at all but the lowest temperatures."]}, "run_times": {"this_property": ["HSE06 single point with band energies (20 atoms, 18 k-points, bands at 7 k-points, spin-polarised): 9.7 min on 16 vCPUs (Intel Xeon).", "r²SCAN+U single point with independent-particle optics, 2 runs (20 atoms, 72 k-points, spin-polarised): 2.2 min (1 k-point for the optics, 61 empty bands) and 23 min (123 empty bands, k·p interpolation between the k-points) on 16 vCPUs (Intel Xeon).", "Together these used 9.2 vCPU-hours."]}}